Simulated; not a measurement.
{"formula": "OsTe2", "space_group": "Pa-3", "property": "Bader charges", "method": {"name": "r²SCAN, with Bader's analysis of the density", "program": "our DFT code", "known_error": "In our tests on over 100 crystals, our DFT code's and VASP's mean charges of an element differed by 0.01 e in the median, and by about 0.3 e at most, in perchlorates, where our DFT code's match a calculation with all the electrons."}, "notes": ["A Bader charge is not an oxidation state: in a salt it's usually smaller, and in an alloy it also counts how the atoms share the space.", "Our own script averages the atoms' charges, and gives any maximum of the density on a bond between two like atoms of a non-metal or metalloid to those atoms.", "Electrons between the atoms, as in an electride, count as an atom's unless the density has a maximum there.", "The values leave out spin–orbit coupling.", "The remaining notes are on the crystal's structure and ground state.", "A real form can lie above another if it is made at high pressure or temperature. DFT can also misrank two forms, as r²SCAN puts rutile above anatase, and hcp Co above bcc."], "caution": "The crystal's structure or ground state is in some doubt; see the notes after the results.", "values": {"mean_charges_e": {"Os": -0.18, "Te": 0.09}, "mean_basin_volumes_Å3": {"Os": 19.7, "Te": 23.6}}, "structure": {"cell": {"a": 6.441}, "sites": [["Os", "4a", 0, 0, 0], ["Te", "8c", 0.3729, 0.3729, 0.3729]], "relaxed_in": "r²SCAN", "starting_structure": "a measured one from the Crystallography Open Database"}, "ground_state": {"method": "r²SCAN", "program": "our DFT code", "energy_above_hull_meV_per_atom": 15, "magnetic_order": "none"}, "notes_on_the_results": {"notes": ["The remaining notes are on the crystal's structure and ground state.", "The crystal lies 15 meV per atom above another structure of this formula, one built by analogy with a form of RuTe₂, in space group Pnnm.", "The ground state's bands, in r²SCAN, touch or overlap only slightly, and that functional can close a real gap.", "Spin–orbit coupling takes the ground state's density of states at the Fermi level from 0.02 to 0.32 per eV per atom."]}, "run_times": {"this_property": ["Our DFT code, r²SCAN single point with Bader charges (12 atoms, 432 k-points): 24 s on 4 vCPUs (AMD EPYC)."]}}